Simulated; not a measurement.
{"formula": "BaZn3V2O8(OH)2", "space_group": "R-3m", "property": "Seebeck coefficient against doping and temperature", "of": {"carriers": "holes"}, "method": {"name": "Boltzmann equation at a constant relaxation time, on HSE06's bands with spin–orbit coupling, as our own script fitted them to its levels and r²SCAN's", "program": "The DFT code and BoltzTraP2 26.3.1", "known_error": "In our only tests with gaps over 1 eV in r²SCAN, on three oxides and TiCoSb, whose gaps reach 2.2 eV, it fell short of all 14 measured coefficients, typically by a third."}, "notes": ["BoltzTraP2 interpolated the bands from 74 k-points that symmetry leaves distinct, and misses further points near the edges by about 1 meV.", "Each mass is that of one parabolic band with as many holes and the same conductivity or Seebeck coefficient.", "The values without an axis are for grains of all orientations side by side.", "While one sign of carrier conducts, the coefficient depends on how the relaxation time changes with energy, and not on its length. The second set of values has scattering in proportion to the density of states, which in doped crystals missed measurements by more, nearly always falling short, and sometimes had the wrong sign.", "Doping only moves the Fermi level in the static crystal's bands, which is crude at 10²¹ per cm³. Phonon drag and polarons are left out, and whether the crystal can be so doped or so heated isn't calculated.", "The remaining notes are on the crystal's structure and ground state.", "In our tests on thirteen oxides of pentavalent V, the gap in r²SCAN was from 13% narrower than the measured one to 30% wider, and more often wider."], "caution": "Some of these results are doubtful; see the notes after them.", "values": {"net_doping_per_cm3": [1e+18, 1e+19, 1e+20, 1e+21], "seebeck_coefficient_microvolt_per_K": {"300 K": [684, 486, 291, 117], "600 K": [766, 568, 370, 178], "900 K": [806, 608, 410, 214]}, "seebeck_coefficient_with_scattering_by_density_of_states_microvolt_per_K": {"300 K": [621, 424, 233, 87], "600 K": [720, 522, 325, 143], "900 K": [772, 574, 376, 186]}, "seebeck_coefficient_by_axis_microvolt_per_K": {"a": {"300 K": [690, 492, 297, 121], "600 K": [770, 572, 374, 182], "900 K": [809, 611, 413, 217]}, "c": {"300 K": [632, 433, 237, 58], "600 K": [704, 506, 309, 120], "900 K": [750, 552, 354, 161]}}, "conductivity_over_relaxation_time_1e18_per_ohm_m_s": {"300 K": [0.011, 0.11, 1.1, 9.9], "600 K": [0.0094, 0.094, 0.94, 8.8], "900 K": [0.0082, 0.082, 0.82, 7.8]}, "conductivity_over_relaxation_time_by_axis_1e18_per_ohm_m_s": {"a": {"300 K": [0.014, 0.14, 1.4, 14], "600 K": [0.013, 0.13, 1.3, 13], "900 K": [0.012, 0.12, 1.2, 11]}, "c": {"300 K": [0.0036, 0.035, 0.33, 1.9], "600 K": [0.002, 0.019, 0.19, 1.4], "900 K": [0.0013, 0.013, 0.13, 1.0]}}, "fermi_level_below_the_valence_band_top_eV": {"300 K": [-0.14, -0.08, -0.02, 0.07], "600 K": [-0.34, -0.22, -0.1, 0.04], "900 K": [-0.56, -0.38, -0.2, 0.0]}, "conductivity_mass_in_electron_masses": {"300 K": [2.6, 2.6, 2.7, 2.9], "600 K": [3.0, 3.0, 3.0, 3.2], "900 K": [3.4, 3.4, 3.4, 3.6]}, "seebeck_mass_in_electron_masses": {"300 K": [4.4, 4.4, 4.4, 4.4], "600 K": [4.1, 4.1, 4.1, 4.0], "900 K": [3.8, 3.8, 3.7, 3.6]}, "highest_power_factor_over_relaxation_time_1e10_W_per_m_K2_s": {"300 K": 14, "600 K": 28, "900 K": 36}, "doping_at_that_power_factor_per_cm3": {"300 K": 6e+20, "600 K": 1e+21, "900 K": 1e+21}, "seebeck_coefficient_at_that_power_factor_microvolt_per_K": {"300 K": 149, "600 K": 178, "900 K": 214}, "gap_of_these_bands_eV": 4.66}, "structure": {"cell": {"a": 5.941, "c": 20.941}, "sites": [["Ba", "3a", 0, 0, 0], ["Zn", "9d", 0.5, 0, 0.5], ["V", "6c", 0, 0, 0.4121], ["O", "6c", 0, 0, 0.2102], ["O", "6c", 0, 0, 0.3326], ["O", "18h", 0.1607, 0.8393, 0.562], ["H", "6c", 0, 0, 0.2577]], "relaxed_in": "r²SCAN", "starting_structure": "a measured one from the Crystallography Open Database"}, "ground_state": {"method": "r²SCAN", "program": "dft", "energy_above_hull_meV_per_atom": 0, "magnetic_order": "none"}, "notes_on_the_results": {"notes": ["The bands are r²SCAN's, corrected by a fit to HSE06's own levels at 35 k-points. Near the edges the fit misses a point that is left out of it by about 2 meV, on average.", "The bands have a gap of 4.66 eV, against a gap of 3.26 eV in r²SCAN with spin–orbit coupling.", "Within 0.3 eV of their top, the valence bands have maxima at the zone-boundary point k = (0, 0, 1.5) (one valley, shared by 2 bands) and at Γ (one valley, 0.22 eV lower). Here k is in the reciprocal axes of the conventional cell. Valleys with a barrier of under 15 meV between them count as one.", "The highest power factor is sought among the dopings of 10¹⁷ to 10²¹ per cm³ that give the coefficient the carriers' own sign, and leave the Fermi level within 0.5 eV of the gap. At 600 and 900 K it is still rising at one of those limits."]}, "run_times": {"this_property": ["r²SCAN+SOC single point with band energies, 4 runs (18 atoms, 50 k-points): from 9 s (bands at 5 k-points) to 33 s (bands at 85 k-points) on 16 vCPUs (AMD EPYC), summing to 76 s.", "Gaussian-process model of a hybrid's correction to the bands, 3 runs: 1 to 2 s each on 4 vCPUs (AMD EPYC), summing to 4 s.", "HSE06+SOC single point with band energies, 2 runs (18 atoms, 25 k-points, light settings): 1.9 min (bands at 12 k-points) and 3.4 min (bands at 18 k-points) on 16 vCPUs (AMD EPYC).", "BoltzTraP2, band interpolation and Boltzmann transport (18 atoms, 12 bands, 74 irreducible k-points): 4 s on 4 vCPUs (AMD EPYC).", "BoltzTraP2, band interpolation and search for valleys (18 atoms, 12 bands, 74 irreducible k-points): 2 s on 4 vCPUs (AMD EPYC).", "Together these used 1.8 vCPU-hours."]}}